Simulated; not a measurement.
{"formula": "YSe", "space_group": "Fm-3m", "property": "barrier to an atom's migration", "of": {"atom": "Se", "mechanism": "vacancy", "path": "the easiest"}, "method": {"name": "r²SCAN in a supercell, on paths from nudged elastic bands in the learned potential PET-MAD", "program": "The DFT code, with UPET 0.3.1 and ASE 3.30 for the paths", "known_error": ""}, "notes": ["The barrier is the least energy, above the lowest form of one isolated vacancy, at which the hops that were found join into an endless path. The energy to make the vacancy, its binding to other defects, and zero-point motion are left out.", "The supercell has 54 atoms and repeats every 12.2 Å, with the crystal's lattice held. The vacancy is neutral, since the crystal is a metal.", "The potential's own figures and the size corrections come from structures that the learned potential PET-MAD relaxed and DFT didn't. The potential was trained on r²SCAN.", "Each energy has its own size correction, for the strain between the defect and its periodic copies, which the potential finds in a cell of 324 atoms.", "Fixed settings of the search for hops, unless a run says otherwise: BFGS relaxes the defect's forms to 0.015 eV/Å or for 150 steps, whichever comes first. Each hop is first relaxed halfway along, in up to 5 of the roomiest ways past the atoms in between. Only hops that may bear on a barrier, and a few more, get a band, by one of those ways. Another way gets one only if its middle lies below that band's top, so a lower way can be missed. A band starts with 5 to 9 images between its ends, and has springs of 1 eV/Å² and the improved tangent. FIRE moves it to 0.3 eV/Å or for 25 steps, and then, with its top image climbing and looser limits for the others, to 0.04 eV/Å or for 80 steps. A band that passes a resting place is split there. A top image that hasn't settled is then moved on its own, by BFGS. A hop is given up if its ends relax to other places, if over 0.12 eV/Å is left on its top image, or if an atom jumps over 2.2 Å between images. In a larger cell BFGS relaxes each form and saddle to 0.01 eV/Å or for 110 steps, with a saddle kept from moving along its unstable mode, or along its band if none is found. It counts as lost there if its fastest atom's distance to one of its 4 nearest neighbours changes by over 0.3 Å. Any band still running 120 minutes into the search is stopped, and so is any relaxation at 180 minutes.", "Fixed settings of the denser bands in PET-MAD: up to 12 hops that still have no saddle, and may decide the easiest path or the barrier that was asked for, get such bands from two starts, and keep the lower. Those have 7 to 35 images between their ends, whatever number the run has set, and springs of 5 eV/Å². FIRE moves them whole for up to 250 steps, and only then do their top images climb, by BFGS. They are given up 220 minutes into the search, and in this potential the search's other two limits on time are 180 minutes longer than usual.", "Fixed settings of DFT's correction of a hop: it takes up to 10 quasi-Newton steps, which start from the potential's force constants and move no atom over 0.2 Å. They end once the next is predicted to change the energy by under 0.02 eV, or 0.06 after the last that is allowed, and that change is added. A saddle whose first forces reach 0.15 eV/Å (rms) is also tested by a step off it, if any step is left."], "values": {"barrier_eV": 1.59, "path_crosses_the_crystal": "in all three directions", "hops_calculated_in_DFT": [{"between": "two Se sites", "length_Å": 4.07, "direction": "along ⟨110⟩", "saddle_above_the_lowest_form_eV": 1.59}], "neighbours_of_the_moving_atom": {"at_the_limiting_saddle": "6 Y at 2.66 to 3.08 Å and 4 Se at 3.61 Å", "nearest_other_atom_there": "Y at 4.03 Å", "nearest_Y_there_had_they_not_moved": "2.10 to 3.86 Å", "nearest_Y_when_it_is_on_its_lattice_site": "6 at 2.88 Å"}, "size_correction_in_the_barrier_eV": -0.08, "by_the_learned_potential_alone": {"barrier_eV": 2.0, "energies_along_the_limiting_hop_without_size_correction_eV": [0.0, 0.59, 1.59, 2.06, 2.01, 2.08, 1.68, 0.52, 0.0], "limiting_hop_bows_by_Å": 0.0}}, "structure": {"cell": {"a": 5.76}, "sites": [["Y", "4a", 0, 0, 0], ["Se", "4b", 0.5, 0.5, 0.5]], "relaxed_in": "r²SCAN", "starting_structure": "a measured one from the Crystallography Open Database"}, "ground_state": {"method": "r²SCAN", "program": "dft", "energy_above_hull_meV_per_atom": 0, "magnetic_order": "none"}, "notes_on_the_results": {"notes": ["In the potential, and before any correction for the cell's size, the limiting hop has a resting place on the way, 0.07 eV below the saddle.", "On the potential's vacancy and saddle, r²SCAN found forces of 0.08 eV/Å (rms). Relaxing them in r²SCAN moved atoms by up to 0.13 Å. That took 1 step for the vacancy and 1 step for the saddle.", "In the supercell the potential has 2.08 eV for the saddle that limits its own easiest path, and on the same structures, with no atom moved, a second potential, PET-OMat, has 1.65 eV.", "The search follows a limited number of forms and hops, and can miss a lower path. Of 2 candidate hops, 1 was followed to a saddle. The search dropped 1 of the 2 beforehand, for lying over about 5 eV halfway or for sliding to another resting place."]}, "run_times": {"this_property": ["The learned potential PET-MAD, relaxations and nudged elastic bands for a vacancy's hops, then single points of the smaller cell in PET-OMat (53 atoms, at least 1 path, minima and saddles relaxed again with 323 atoms): 1.9 min on 16 vCPUs (AMD EPYC).", "The learned potential PET-MAD, finite-difference Hessian to precondition DFT's steps, 2 runs (53 atoms): 35 to 37 s each on 4 vCPUs (AMD EPYC).", "r²SCAN single point, 4 runs (53 atoms, 4×4×4 k-mesh): 19 to 67 s each on 16 vCPUs (AMD EPYC), summing to 2.9 min.", "Together these used 81 vCPU-minutes."]}}